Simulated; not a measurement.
{"formula": "CaTiN2", "space_group": "Pna2_1", "property": "relaxed structure and formation energy", "method": {"name": "r²SCAN", "program": "dft", "known_error": "On compounds other than oxides and halides in our tests, it missed measured formation enthalpies by 0.06 eV per atom and volumes by 1.6% on average. Its competing phases and elements may have used any of our builds. Put on one zero, their energies agreed within 0.13 meV per atom in nine of ten, but about one magnetic run in fifty ended in another state."}, "notes": ["A learned potential took the relaxation's first steps, and DFT finished it. No distortion of lower symmetry was looked for, except any that an order of spins or orbitals brings, so the crystal may be unstable against one.", "The hull is built from a list of measured and predicted phases of these elements, in the same method. Most of those were relaxed by a learned potential and then loosely by DFT, which in a few left the potential's cell as it was.", "In our tests the cohesive energies of 22 transition metals missed by 0.4 eV per atom on average, and a compound carries its elements' errors in proportion.", "A label such as N1 counts that element's sites, in the structure's order.", "The formation energy is relative to fcc Ca, ω-Ti (lower in r²SCAN than its usual form) and N₂ molecules.", "The gap in r²SCAN is typically 20 to 30% too narrow, by our tests."], "structure": {"cell": {"a": 6.025, "b": 7.364, "c": 5.288}, "sites": [["Ca", "4a", 0.0871, 0.1206, 0], ["Ti", "4a", 0.0663, 0.6264, 0.0251], ["N", "4a", 0.0449, 0.5929, 0.3797], ["N", "4a", 0.1171, 0.1604, 0.4622]], "relaxed_in": "r²SCAN", "before_relaxation": {"source": "a calculated one from the Alexandria database", "space_group": "Pna2_1", "cell": {"a": 6.076, "b": 7.368, "c": 5.342}, "sites": [["Ca", "4a", 0.0893, 0.1207, 0], ["Ti", "4a", 0.0667, 0.6266, 0.0237], ["N", "4a", 0.0451, 0.5933, 0.3772], ["N", "4a", 0.1174, 0.1599, 0.46]]}}, "values": {"formation_energy_eV_per_atom": -1.627, "energy_above_hull_meV_per_atom": 14, "cohesive_energy_eV_per_atom": 5.71, "band_gap_eV": 2.38, "gap_is_direct": false, "least_direct_gap_eV": 2.47, "density_g_per_cm3": 3.28, "volume_Å3_per_atom": 14.66, "magnetic_order": "none", "dimensions_of_bonding": 3, "is_polar": true, "nearest_neighbours_Å": {"Ti–N": 1.9, "Ca–N": 2.32}, "neighbours": {"Ca": "5 N (4 at 2.32 to 2.47 and 1 at 2.86 Å) [distorted CaN₅ trigonal bipyramid]", "Ti": "4 N (1 at 1.90, 1 at 1.91 and 2 at 1.95 Å), 2 Ca at 3.26 and 3.27 Å and 2 Ti at 3.33 Å [TiN₄ tetrahedron, angles 104 to 115°]", "N1": "2 Ti at 1.90 and 1.91 Å (122° apart) and 2 Ca at 2.32 and 2.34 Å", "N2": "2 Ti at 1.95 Å (129° apart) and 3 Ca (1 at 2.42, 1 at 2.47 and 1 at 2.86 Å)"}, "shortest_distances_of_other_pairs_Å": {"Ca–Ca": 3.35}, "lowest_mixture_of_other_formulas": [{"formula": "Ca5Ti2N6", "space_group": "P-1", "share_of_atoms": 0.542, "formation_energy_eV_per_atom": -1.433, "structure_is_by_analogy": true}, {"formula": "CaTi4N6", "space_group": "Cmcm", "share_of_atoms": 0.458, "formation_energy_eV_per_atom": -1.683, "structure_is_from": "Alexandria"}], "energy_above_that_mixture_meV_per_atom": -79}, "measured": ["Measured on CaTiN2 (Pmmn): volume 13.41 Å³/atom (293 K, diffraction)."], "notes_on_the_results": {"notes": ["Through its 5 N, Ca shares edges with 2 Ca and 2 Ti, and corners with 4 Ca (Ca–N–Ca 100 to 165°) and 6 Ti. Through its 4 N, Ti shares edges with 2 Ca, and corners with 6 Ca and 4 Ti (Ti–N–Ti 122 to 129°).", "The crystal lies 14 meV per atom above another structure of this formula, a measured one (COD 4002732) in space group Pmmn. That structure has a formation energy of −1.640 eV per atom and 13.3 Å³ per atom, and is listed with 8 atoms in its primitive cell. On its own mesh of k-points, that structure's gap is 1.1 eV in r²SCAN.", "No moments survive from a start with parallel spins.", "The band gap is indirect, from Γ to a point near k = (0.3, 0, 0). The least direct gap lies at Γ. Here k is in the reciprocal axes of the conventional cell."]}, "run_times": {"relaxation_and_ground_state": ["The learned potential PET-MAD, first guess at the structure, which DFT may not use (16 atoms): 11 s on 4 vCPUs (Intel Xeon).", "r²SCAN single point, 2 runs (16 atoms): 22 s (54 k-points, spin-polarised) and 23 s (160 k-points) on 4 vCPUs (AMD EPYC).", "r²SCAN relaxation (16 atoms, 54 k-points, 5 steps): 22 s on 4 vCPUs (AMD EPYC).", "r²SCAN single point with band energies (16 atoms, 54 k-points, bands at 72 k-points): 12 s on 16 vCPUs (AMD EPYC).", "r²SCAN single point with band energies, 2 runs (16 atoms, 54 k-points): 15 s (bands at 7 k-points) and 17 s (bands at 17 k-points) on 4 vCPUs (AMD EPYC).", "Together these used 11 vCPU-minutes."]}}